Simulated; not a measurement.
{"formula": "Al(OH)2At·2H2O", "space_group": "C2/c", "property": "spin–orbit splittings at the band edges", "method": {"name": "r²SCAN with spin–orbit coupling", "program": "dft", "known_error": "In our tests on 11 semiconductors with no atom heavier than tellurium, r²SCAN's split-off energies were typically 5% under the measured ones (in Carrier and Wei, arXiv:cond-mat/0403409), while its gaps are usually too narrow, and its spin splittings have had only one test against measurement (Sakano et al., arXiv:1205.3005)."}, "notes": ["The bands, and so the gap, were made self-consistent with spin–orbit coupling, with no atom moved.", "The crystal has an inversion, which with time reversal keeps every level twofold, so no band's spins are split.", "The remaining notes are on the crystal's structure and ground state.", "Nearly all the compounds of At from which the hull is built are copies of like elements' compounds, so a missing competing phase is likelier than usual.", "Spin–orbit coupling, left out unless a result names it, is strong in At. In our r²SCAN tests it raised four astatides' formation energies by 0.2 eV per At atom, lowered KAtF₄'s by as much, and narrowed the astatides' gaps by up to 0.9 eV.", "The gap in r²SCAN+rVV10 is typically 20 to 30% too narrow, by our tests.", "With spin–orbit coupling a gap in r²SCAN+rVV10 is usually too narrow, so it needn't be nearer the real one than the gap without."], "values": {"r²SCAN_gap_without_the_coupling_eV": 4.07, "r²SCAN_gap_with_the_coupling_eV": 3.35, "valence_top_at": "Γ", "conduction_bottom_at": "Γ", "valence_spin_splitting_meV": 0, "valence_spin_splitting_coefficient_α_eV_Å": 0, "conduction_spin_splitting_meV": 0, "conduction_spin_splitting_coefficient_α_eV_Å": 0}, "structure": {"cell": {"a": 9.721, "b": 13.589, "c": 5.179, "beta": 121.34}, "sites": [["Al", "4e", 0, 0.0484, 0.25], ["O", "8f", 0.119, 0.0392, 0.6668], ["O", "8f", 0.1364, 0.1588, 0.2749], ["H", "8f", 0.0894, 0.2109, 0.1211], ["H", "8f", 0.2182, 0.0719, 0.8081], ["H", "8f", 0.2412, 0.1443, 0.3007], ["At", "4e", 0, 0.6439, 0.25]], "relaxed_in": "r²SCAN+rVV10", "starting_structure": "a guess, made by putting other elements into another crystal's structure, with its cell estimated from like compounds, by learned potentials and a fit to DFT's volumes"}, "ground_state": {"method": "r²SCAN+rVV10", "program": "dft", "energy_above_hull_meV_per_atom": 0, "magnetic_order": "none"}, "notes_on_the_results": {"notes": ["Without the coupling, neither edge is a threefold level that lies clear of the other bands, so no split-off energy is given."]}, "run_times": {"this_property": ["r²SCAN single point (24 atoms, 45 k-points): 17 s on 4 vCPUs (Intel Xeon).", "r²SCAN single point (24 atoms, 135 k-points): 15 s on 16 vCPUs (Intel Xeon).", "r²SCAN single point with band energies, 2 runs (24 atoms, 45 k-points): 6 s (bands at 40 k-points) and 10 s (bands at 94 k-points) on 16 vCPUs (AMD EPYC).", "r²SCAN+SOC single point with band energies (24 atoms, 45 k-points, with a search for the band edges over many further k-points): 2.1 min on 16 vCPUs (AMD EPYC).", "Together these used 43 vCPU-minutes."]}}